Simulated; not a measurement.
{"material": "amorphous Al₈₄La₈Si₈ oxide", "family": "amorphous high-κ oxides", "design": {"base": "Al", "second": "La", "second_percent": 8, "third": "Si", "third_percent": 8, "fourth": null, "fourth_percent": 0, "nitrogen": 0}, "nominal_atomic_percent": {"Al": 33.07, "La": 3.15, "O": 60.63, "Si": 3.15}, "method": "One cell of this glass, which learned potentials quenched from the melt and DFT then relaxed. One cell's values scatter about the glass's. Springs kept the hot anions from pairing. So fast a quench leaves more disorder than a real glass has, and the composition may really crystallise or unmix. VASP then calculated the cells in r²SCAN+rVV10 at one k-point, without spin. A learned potential proposes how the ions follow a strain or a field, and directions in which it slides are pinned. That can leave one cell's modulus a fifth too high. The moduli are Voigt's averages, an upper bound. Neighbours are counted within 1.32 times the cation's usual distance to its three nearest anions, and their means are over the cations. The mean bond length averages each kind of bond's median. The formation energy is from the elements' crystals and molecules, with no correction. The electrons' responses are plain r²SCAN's. The spectrum is of independent electrons on a finer mesh, with the empty bands raised by HSE06's shift. Tauc's line is fitted where α is 30,000 to 200,000 per cm, and no gap is given where it ends well below the cells' lowest transitions. The index is at 633 nm, from ε∞ in a finite field, with that spectrum's dispersion.", "check_against_measurements": {"summary": "Against measurements on dense films and bulk glasses of oxides and oxynitrides, this method's mean error, and its root-mean-square error in a change, were: density 1% low and 5% (45 cases); Young's modulus 18% low and 21% (29 cases); index 1% high and 3% (34 cases); dielectric constant κ 3% low and 37% (76 cases); Tauc gap 13% low and 23% (31 cases, and 1 with no value). Over amorphous materials of all sorts, they were 1% high and 2% for 50 bond lengths, and 1% high and 13% for 53 coordination numbers. No formation energy or thermal conductivity was compared.", "properties": {"density": {"bar": "met", "least_change_taken_as_resolved": "12%"}, "Young's modulus": {"bar": "missed, with an error in a change of 21% (23% among films), against a bar of 11% and 64% for predicting no change", "least_change_taken_as_resolved": "26%"}, "refractive index": {"bar": "missed, with an error in a change of 4.1% among films, against a bar of 3.5% and 19% for predicting no change", "least_change_taken_as_resolved": "7%"}, "dielectric constant κ": {"bar": "missed, with an error in a change of 37% (45% among films), against a bar of 15% and 90% for predicting no change", "least_change_taken_as_resolved": "57%"}, "Tauc gap": {"bar": "missed, with an error in a change of 23%, against a bar of 9% and 39% for predicting no change", "least_change_taken_as_resolved": "26%"}, "mean bond length": {"bar": "missed, with an error in a change of 2.7% among films, against a bar of 2% and 22% for predicting no change", "least_change_taken_as_resolved": "4%"}, "mean coordination number": {"bar": "missed, with an error in a change of 13% (15% among films), against a bar of 10% and 69% for predicting no change", "least_change_taken_as_resolved": "17%"}}}, "atoms_in_the_cell": {"Al": 33, "La": 3, "O": 62, "Si": 4}, "density_g_per_cm3": 3.388, "youngs_modulus_gpa": 133.231, "mean_coordination": 4.675, "mean_bond_length_angstrom": 1.889, "formation_energy_ev_per_atom": -3.218, "bulk_modulus_gpa": 106.829, "shear_modulus_gpa": 51.554, "failures": [], "structure_from_the_learned_potential": {"cubic_cell_side_angstrom": 10.598, "positions_angstrom": {"Al": [[4.745, 5.577, 2.213], [1.952, 10.367, 7.16], [9.286, 2.103, 2.058], [2.684, 4.792, 4.624], [7.359, 1.309, 9.148], [9.852, 1.278, 4.878], [2.074, 0.921, 2.098], [5.052, 0.339, 6.961], [4.634, 3.375, 5.571], [7.632, 0.719, 6.045], [0.836, 2.698, 0.363], [5.905, 10.132, 0.988], [8.747, 9.627, 9.895], [8.02, 9.488, 3.381], [3.933, 8.074, 6.74], [2.375, 1.44, 5.069], [0.46, 5.769, 6.508], [5.759, 6.087, 5.031], [9.605, 8.682, 7.213], [10.328, 9.767, 1.755], [10.258, 1.073, 7.992], [3.039, 8.826, 1.296], [4.994, 1.07, 3.735], [7.046, 3.22, 3.994], [4.821, 2.755, 8.732], [9.825, 6.823, 2.193], [6.124, 2.469, 1.311], [1.594, 5.175, 2.166], [6.74, 8.394, 6.314], [3.381, 0.399, 9.884], [5.459, 8.22, 3.526], [2.057, 8.229, 9.126], [8.718, 4.107, 10.012]], "La": [[1.886, 8.145, 4.275], [2.895, 5.504, 9.534], [7.732, 4.315, 6.909]], "O": [[8.061, 2.982, 8.837], [2.523, 1.457, 0.434], [9.02, 0.322, 2.084], [9.562, 6.648, 0.495], [2.325, 9.96, 8.904], [9.373, 1.473, 6.556], [5.544, 0.972, 2.031], [1.099, 4.252, 3.619], [9.016, 0.574, 9.116], [0.523, 2.41, 9.184], [3.352, 0.526, 6.229], [1.223, 4.515, 7.603], [4.34, 5.062, 5.318], [8.949, 8.107, 8.868], [0.869, 0.677, 4.629], [4.495, 7.633, 5.11], [5.282, 9.143, 7.128], [9.62, 2.76, 3.797], [6.95, 8.507, 4.54], [9.629, 3.172, 0.617], [5.282, 2.792, 4.001], [3.327, 7.303, 8.202], [1.593, 4.306, 0.66], [1.804, 6.085, 5.401], [3.025, 3.182, 8.743], [4.208, 9.886, 0.423], [3.838, 8.51, 2.788], [2.505, 7.701, 0.137], [5.753, 6.486, 3.235], [6.033, 2.132, 10.177], [6.526, 9.164, 2.299], [10.223, 7.294, 6.411], [0.978, 6.78, 2.43], [6.693, 0.849, 7.576], [8.537, 0.147, 4.532], [10.209, 9.326, 0.137], [7.376, 4.976, 0.126], [8.097, 9.421, 6.737], [9.955, 4.625, 5.636], [0.199, 9.995, 7.478], [9.489, 8.491, 2.812], [7.506, 2.422, 5.435], [7.543, 2.717, 2.332], [5.134, 4.487, 9.284], [4.373, 0.995, 8.6], [1.351, 1.669, 7.109], [6.961, 4.786, 4.72], [5.749, 0.383, 5.179], [9.378, 5.362, 3.072], [0.562, 1.774, 1.888], [1.583, 9.783, 2.019], [6.588, 6.643, 6.534], [4.896, 6.239, 0.554], [9.336, 5.375, 8.874], [7.108, 10.242, 10.316], [5.295, 4.034, 1.391], [3.211, 1.042, 3.47], [5.344, 3.061, 7.08], [0.731, 7.058, 8.965], [2.864, 3.11, 5.291], [3.195, 5.287, 2.903], [2.355, 8.823, 6.388]], "Si": [[5.815, 4.98, 0.049], [1.587, 3.001, 8.043], [9.805, 6.814, 9.523], [10.111, 4.331, 4.055]]}}, "structure_relaxed_by_dft": {"cubic_cell_side_angstrom": 10.573, "positions_angstrom": {"Al": [[4.756, 5.571, 2.22], [1.953, 10.382, 7.116], [9.266, 2.1, 2.05], [2.693, 4.849, 4.599], [7.338, 1.284, 9.142], [9.807, 1.325, 4.903], [2.081, 0.911, 2.093], [5.042, 0.337, 6.979], [4.609, 3.386, 5.552], [7.592, 0.634, 6.018], [0.857, 2.701, 0.373], [5.86, 10.07, 0.987], [8.693, 9.572, 9.861], [8.02, 9.467, 3.356], [3.899, 8.088, 6.681], [2.364, 1.477, 5.056], [0.478, 5.796, 6.511], [5.84, 6.051, 5.046], [9.522, 8.69, 7.165], [10.305, 9.775, 1.706], [10.232, 1.075, 7.991], [3.008, 8.731, 1.396], [4.971, 1.015, 3.748], [7.017, 3.163, 3.956], [4.813, 2.735, 8.719], [9.797, 6.81, 2.144], [6.082, 2.432, 1.312], [1.613, 5.188, 2.143], [6.638, 8.327, 6.258], [3.362, 0.363, 9.879], [5.481, 8.182, 3.539], [2.013, 8.217, 9.128], [8.711, 4.104, 10.003]], "La": [[1.308, 8.235, 4.377], [2.948, 5.508, 9.478], [7.743, 4.187, 6.884]], "O": [[8.046, 2.95, 8.876], [2.514, 1.455, 0.43], [8.972, 0.316, 2.05], [9.547, 6.613, 0.455], [2.297, 9.939, 8.861], [9.343, 1.53, 6.582], [5.519, 0.934, 2.04], [1.089, 4.29, 3.599], [8.991, 0.541, 9.098], [0.518, 2.408, 9.175], [3.375, 0.617, 6.232], [1.225, 4.523, 7.589], [4.355, 5.083, 5.301], [8.902, 8.066, 8.805], [0.853, 0.68, 4.67], [4.792, 7.631, 5.229], [5.241, 9.13, 7.193], [9.6, 2.78, 3.782], [7.03, 8.46, 4.499], [9.631, 3.191, 0.64], [5.254, 2.744, 4.005], [3.236, 7.322, 8.124], [1.607, 4.318, 0.634], [1.802, 6.138, 5.382], [3.026, 3.183, 8.73], [4.152, 9.819, 0.466], [3.819, 8.452, 2.887], [2.474, 7.671, 0.151], [5.786, 6.446, 3.241], [6.002, 2.11, 10.16], [6.531, 9.111, 2.276], [10.267, 7.388, 6.278], [0.974, 6.788, 2.418], [6.676, 0.88, 7.558], [8.602, 0.095, 4.538], [10.177, 9.269, 0.105], [7.386, 5.002, 0.129], [7.999, 9.402, 6.717], [9.946, 4.664, 5.626], [0.183, 9.969, 7.415], [9.523, 8.482, 2.806], [7.51, 2.316, 5.346], [7.52, 2.687, 2.303], [5.139, 4.459, 9.278], [4.355, 0.98, 8.608], [1.348, 1.67, 7.105], [6.964, 4.703, 4.711], [5.757, 0.306, 5.169], [9.335, 5.389, 3.063], [0.557, 1.749, 1.887], [1.555, 9.756, 2.029], [6.745, 6.559, 6.542], [4.896, 6.231, 0.556], [9.314, 5.34, 8.813], [7.061, 10.191, 10.28], [5.308, 4.023, 1.399], [3.19, 1.049, 3.469], [5.32, 3.06, 7.06], [0.704, 7.041, 8.87], [2.833, 3.158, 5.268], [3.206, 5.246, 2.878], [2.392, 8.897, 6.23]], "Si": [[5.826, 4.972, 0.061], [1.586, 3.007, 8.034], [9.768, 6.782, 9.457], [10.079, 4.356, 4.038]]}}, "run_times": ["melt and quench on the learned potential PET-MAD-S 1.6 (with VASP's single points, to correct its pressure), 6 runs (99 to 102 atoms): 5,154 to 5,393 s each on 4 vCPUs (AMD EPYC).", "r²SCAN+rVV10 relaxation in VASP, 6 runs (99 to 102 atoms): 224 to 753 s each on 16 vCPUs (AMD EPYC, Intel Xeon).", "r²SCAN response to a field in VASP, 4 runs (99 atoms): 812 to 1,371 s each on 16 vCPUs (AMD EPYC, Intel Xeon).", "r²SCAN+rVV10 force constants in VASP, 4 runs (99 atoms): 388 to 734 s each on 16 vCPUs (AMD EPYC, Intel Xeon).", "r²SCAN+rVV10 elastic constants in VASP, 6 runs (99 to 102 atoms): 629 to 1,100 s each on 16 vCPUs (AMD EPYC, Intel Xeon).", "HSE06 levels in VASP, 4 runs (99 atoms): 94 to 163 s each on 16 vCPUs (AMD EPYC, Intel Xeon).", "r²SCAN optical spectrum in VASP, 4 runs (99 atoms): 333 to 760 s each on 16 vCPUs (AMD EPYC, Intel Xeon)."]}